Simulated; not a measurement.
{"formula": "AgAlSiSe4", "space_group": "I-4", "property": "relaxed structure and formation energy", "method": {"name": "r²SCAN+rVV10", "program": "dft", "known_error": "On compounds with a large volume per atom in our tests, it missed measured formation enthalpies by 0.06 eV per atom and volumes by 1.7% on average. Its competing phases and elements may have used one too. Put on one zero, their energies agreed within 0.13 meV per atom in nine of ten, but about one magnetic run in fifty ended in another state."}, "notes": ["A learned potential took the relaxation's first steps, and DFT finished it. No distortion of lower symmetry was looked for, except any that an order of spins or orbitals brings, so the crystal may be unstable against one.", "The hull is built from a list of measured and predicted phases of these elements, in the same method. Most of those were relaxed by a learned potential and then loosely by DFT, which in a few left the potential's cell as it was.", "In our tests the cohesive energies of 22 transition metals missed by 0.4 eV per atom on average, and a compound carries its elements' errors in proportion.", "The formation energy is relative to fcc Ag, fcc Al, diamond Si and trigonal Se.", "Our list of phases has no other structure of this formula, so none was compared.", "r²SCAN+rVV10 puts Cu's and Ag's filled d levels too high, so such a compound's gap is typically 0.6 to 1.1 eV too narrow, and can close."], "structure": {"cell": {"a": 5.766, "c": 10.184}, "sites": [["Ag", "2a", 0, 0, 0], ["Al", "2c", 0, 0.5, 0.25], ["Si", "2b", 0, 0, 0.5], ["Se", "8g", 0.2166, 0.2304, 0.6354]], "relaxed_in": "r²SCAN+rVV10", "before_relaxation": {"source": "a guess, made by putting other elements into a structure that a learned potential had relaxed, and scaling its cell", "space_group": "I-4", "cell": {"a": 5.863, "c": 10.595}, "sites": [["Ag", "2a", 0, 0, 0], ["Al", "2c", 0, 0.5, 0.25], ["Si", "2b", 0, 0, 0.5], ["Se", "8g", 0.2266, 0.2358, 0.638]]}}, "values": {"formation_energy_eV_per_atom": -0.625, "energy_above_hull_meV_per_atom": 0, "cohesive_energy_eV_per_atom": 3.84, "band_gap_eV": 2.37, "gap_is_direct": false, "least_direct_gap_eV": 2.75, "density_g_per_cm3": 4.7, "volume_Å3_per_atom": 24.19, "magnetic_order": "none", "dimensions_of_bonding": 3, "is_polar": false, "nearest_neighbours_Å": {"Si–Se": 2.29, "Al–Se": 2.41, "Ag–Se": 2.64}, "neighbours": {"Ag": "4 Se at 2.64 Å [AgSe₄ tetrahedron, angles 106 to 117°]", "Al": "4 Se at 2.41 Å [AlSe₄ tetrahedron, angles 104 to 122°]", "Si": "4 Se at 2.29 Å [SiSe₄ tetrahedron]", "Se": "1 Si at 2.29 Å, 1 Al at 2.41 Å and 1 Ag at 2.64 Å"}, "shortest_distances_of_other_pairs_Å": {"Ag–Al": 3.85, "Al–Si": 3.85}, "lowest_mixture_of_other_formulas": [{"formula": "AgAlSe2", "space_group": "I-42d", "share_of_atoms": 0.571, "formation_energy_eV_per_atom": -0.712, "structure_is_from": "the Materials Project"}, {"formula": "SiSe2", "space_group": "P2_1/c", "share_of_atoms": 0.429, "formation_energy_eV_per_atom": -0.504, "structure_is_by_analogy": true}], "energy_above_that_mixture_meV_per_atom": -2}, "notes_on_the_results": {"notes": ["Through its 4 Se, Ag shares corners with 4 Al and 4 Si. Through its 4 Se, Al shares corners with 4 Ag and 4 Si. Through its 4 Se, Si shares corners with 4 Ag and 4 Al.", "The SiSe₂ in the mixture lies 15 meV per atom below a measured form, which is in space group Ibam (COD 2107125).", "No moments survive from a start with parallel spins.", "The band gap is indirect, from a point near k = (0.04, 0.64, 0) to Γ. The least direct gap lies at Γ. Here k is in the reciprocal axes of the conventional cell."]}, "run_times": {"relaxation_and_ground_state": ["The learned potential PET-MAD, first guess at the structure, which DFT may not use (7 atoms): 14 s on 4 vCPUs (AMD EPYC).", "r²SCAN+rVV10 single point, 2 runs (7 atoms): 12 s (245 k-points) and 15 s (4×4×4 k-mesh, spin-polarised) on 4 vCPUs (AMD EPYC).", "r²SCAN+rVV10 relaxation (7 atoms, 4×4×4 k-mesh, 5 steps): 19 s on 4 vCPUs (AMD EPYC).", "r²SCAN+rVV10 single point with band energies, 2 runs (7 atoms, 4×4×4 k-mesh): 13 s (bands at 19 k-points) and 14 s (bands at 63 k-points) on 4 vCPUs (AMD EPYC).", "Together these used 5.8 vCPU-minutes."]}}